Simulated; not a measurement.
{"material": "Ge/Si₀.₃₇₅Ge₀.₅₃₁₂₅Sn₀.₀₉₃₇₅ on Ge(110)", "family": "junctions of silicon, germanium and tin", "design": {"substrate": "Ge", "face": "110", "first": "Ge", "second": "Si0.375Ge0.53125Sn0.09375"}, "junction": "Ge/Si₀.₃₇₅Ge₀.₅₃₁₂₅Sn₀.₀₉₃₇₅ on Ge(110)", "substrate": "Ge", "face": "110", "method": "VASP. Each layer is strained to the substrate's lattice and relaxed in r²SCAN+rVV10. Its band edges are HSE06's, plus the shift that spin–orbit coupling gives the valence edge in r²SCAN. A superlattice of the two, relaxed in r²SCAN, lines them up. An alloy's conduction edge is the centre of its lowest unfolded valley. Its valence edge comes from the centre of its cell's three top levels, split again by the standard three-band formula, with its parents' calculated splitting under this strain and the cell's own strength of spin–orbit coupling.", "check_against_measurements": {"summary": "Against 19 measured junctions on (001), the barrier for holes missed by 0.10 eV on average, which passed narrowly. Most were measured by only one laboratory each, 17 have pure silicon as one side, and only three differ in tin, by up to 10%. The four barriers for electrons all join silicon to alloys with at most 35% germanium, so those in germanium-rich or tin alloys are unchecked, as are junctions of germanium with its tin alloys, the (110) face and the gaps.", "properties": {"barrier for holes": {"bar": "met", "least_change_taken_as_resolved": "0.2 eV"}, "barrier for electrons": {"bar": "missed, with only four measured junctions against the six needed, though those were 0.05 eV off on average", "least_change_taken_as_resolved": "0.2 eV"}}}, "limits": "The atoms are at rest and the interfaces abrupt. Each layer is taken as coherent and uniform, whether or not it could be grown so. This method's gaps are mostly too small, by up to about 0.3 eV in cubic III–V compounds, 0.5 in cubic II–VI ones and 0.9 in ZnO, so it can close a narrow gap that is really open. Against the centre of the top levels in cells of 256 atoms, in r²SCAN without spin–orbit coupling, an alloy's valence edge was mostly within 0.04 eV, but up to 0.12 too low in alloys of very unlike anions, whose highest, partly localised level lay up to 0.18 above it. The small cell also mixes the valleys, so the conduction edge can lie 0.3 eV above the cell's lowest level, and is then uncertain by about 0.1.", "definition": "A barrier is the step in energy that a carrier meets in passing from the first layer into the second, as the mean of the superlattice's two interfaces. For electrons it is the second layer's conduction edge less the first's, and for holes the first layer's valence edge less the second's.", "barriers_eV": {"HSE06": {"electrons": -0.056, "holes": 0.133}, "HSE06 with spin–orbit coupling": {"electrons": -0.056, "holes": 0.137}}, "alignment_as_calculated": "of type II, with electrons in the second layer and holes in the first, whose edges lie 0.66 eV apart, though its smaller barrier is near enough to zero for the method's error to change the type", "first_layer": {"material": "Ge", "cell": "four atoms", "unstrained_a_by_Vegards_law_A": 5.65, "mean_strain_in_plane_percent": 0.0, "strain_along_growth_axis_percent": -0.0, "mean_tensile_stress_in_plane_GPa": -0.1, "mean_bond_lengths_A": {"Ge–Ge": 2.447}, "band_gap_eV": {"HSE06": 0.812, "HSE06 with spin–orbit coupling": 0.716}, "HSE06_valleys_above_conduction_edge_eV": {"L": [-0.0, -0.0, 0.0, 0.0], "Γ": [0.09], "Δ": [0.24, 0.24, 0.24], "X": [0.44, 0.44, 0.44]}, "r2SCAN_splitting_of_top_two_valence_bands_eV": 0.0, "structure_before_relaxing": {"cell_A": [[3.995, 0.0, 0.0], [0.0, 5.65, 0.0], [0.0, 0.0, 3.995]], "symbols": ["Ge", "Ge", "Ge", "Ge"], "positions_A": [[0.0, 0.0, 0.999], [0.0, 1.412, 2.996], [1.998, 2.825, 2.996], [1.998, 4.238, 0.999]]}, "structure_after_relaxing": {"cell_A": [[3.995, 0.0, 0.0], [0.0, 5.65, 0.0], [0.0, 0.0, 3.995]], "symbols": ["Ge", "Ge", "Ge", "Ge"], "positions_A": [[0.0, 0.0, 0.999], [0.0, 1.412, 2.996], [1.998, 2.825, 2.996], [1.998, 4.238, 0.999]]}}, "second_layer": {"material": "Si0.375Ge0.53125Sn0.09375", "cell": "one special quasirandom structure of 32 atoms", "unstrained_a_by_Vegards_law_A": 5.651, "mean_strain_in_plane_percent": -0.02, "strain_along_growth_axis_percent": -0.18, "mean_tensile_stress_in_plane_GPa": 0.1, "mean_bond_lengths_A": {"Ge–Ge": 2.455, "Ge–Sn": 2.571, "Si–Ge": 2.413, "Si–Si": 2.384, "Si–Sn": 2.532, "Sn–Sn": 2.696}, "band_gap_eV": {"HSE06": 0.888, "HSE06 with spin–orbit coupling": 0.797}, "HSE06_valleys_above_conduction_edge_eV": {"Δ": [0.05, 0.06, 0.0], "X": [0.14, 0.13, 0.07], "L": [0.2, 0.2, 0.15, 0.22], "Γ": [0.73]}, "splitting_of_top_two_valence_bands_from_its_parents_under_this_strain_eV": 0.002, "small_cells_own_highest_level_above_the_valence_edge_eV": 0.061, "structure_before_relaxing": {"cell_A": [[7.99, 0.0, 0.0], [0.0, 11.3, 0.0], [0.0, 0.0, 7.993]], "symbols": ["Ge", "Ge", "Sn", "Ge", "Si", "Ge", "Ge", "Ge", "Si", "Si", "Si", "Ge", "Si", "Ge", "Si", "Si", "Ge", "Si", "Ge", "Ge", "Ge", "Ge", "Ge", "Si", "Ge", "Sn", "Ge", "Si", "Sn", "Si", "Ge", "Si"], "positions_A": [[0.0, 0.0, 0.999], [0.0, 1.412, 2.997], [1.998, 2.825, 2.997], [1.998, 4.238, 0.999], [0.0, 0.0, 4.995], [0.0, 1.412, 6.994], [1.998, 2.825, 6.994], [1.998, 4.238, 4.995], [0.0, 5.65, 0.999], [0.0, 7.062, 2.997], [1.998, 8.475, 2.997], [1.998, 9.888, 0.999], [0.0, 5.65, 4.995], [0.0, 7.062, 6.994], [1.998, 8.475, 6.994], [1.998, 9.888, 4.995], [3.995, 0.0, 0.999], [3.995, 1.412, 2.997], [5.993, 2.825, 2.997], [5.993, 4.238, 0.999], [3.995, 0.0, 4.995], [3.995, 1.412, 6.994], [5.993, 2.825, 6.994], [5.993, 4.238, 4.995], [3.995, 5.65, 0.999], [3.995, 7.062, 2.997], [5.993, 8.475, 2.997], [5.993, 9.888, 0.999], [3.995, 5.65, 4.995], [3.995, 7.062, 6.994], [5.993, 8.475, 6.994], [5.993, 9.888, 4.995]]}, "structure_after_relaxing": {"cell_A": [[7.99, 0.0, 0.0], [0.0, 11.3, 0.0], [0.0, 0.0, 7.978]], "symbols": ["Ge", "Ge", "Sn", "Ge", "Si", "Ge", "Ge", "Ge", "Si", "Si", "Si", "Ge", "Si", "Ge", "Si", "Si", "Ge", "Si", "Ge", "Ge", "Ge", "Ge", "Ge", "Si", "Ge", "Sn", "Ge", "Si", "Sn", "Si", "Ge", "Si"], "positions_A": [[-0.04, -0.038, 0.964], [-0.082, 1.27, 3.013], [2.005, 2.781, 2.973], [1.954, 4.324, 0.899], [-0.008, -0.066, 5.023], [-0.002, 1.35, 6.962], [1.95, 2.79, 6.991], [1.857, 4.248, 5.075], [-0.007, 5.719, 1.008], [0.014, 7.063, 2.999], [1.852, 8.557, 3.02], [1.962, 9.874, 0.994], [-0.042, 5.682, 4.973], [-0.006, 7.076, 6.974], [1.992, 8.49, 6.967], [1.953, 9.875, 5.002], [4.035, -0.034, 1.016], [4.095, 1.331, 3.003], [6.003, 2.795, 3.006], [6.04, 4.252, 0.98], [4.006, -0.062, 4.972], [4.004, 1.412, 6.973], [6.049, 2.809, 6.957], [6.126, 4.173, 4.988], [4.006, 5.652, 0.865], [3.976, 7.18, 2.92], [6.134, 8.587, 2.991], [6.022, 9.894, 0.978], [4.033, 5.599, 5.102], [3.983, 7.198, 7.044], [5.983, 8.519, 6.995], [6.034, 9.898, 5.018]]}}, "superlattice_before_relaxing": {"cell_A": [[7.99, 0.0, 0.0], [0.0, 11.3, 0.0], [0.0, 0.0, 31.936]], "symbols": ["Ge", "Ge", "Ge", "Ge", "Ge", "Ge", "Ge", "Ge", "Ge", "Ge", "Ge", "Ge", "Ge", "Ge", "Ge", "Ge", "Ge", "Ge", "Ge", "Ge", "Ge", "Ge", "Ge", "Ge", "Ge", "Ge", "Ge", "Ge", "Ge", "Ge", "Ge", "Ge", "Ge", "Ge", "Ge", "Ge", "Ge", "Ge", "Ge", "Ge", "Ge", "Ge", "Ge", "Ge", "Ge", "Ge", "Ge", "Ge", "Ge", "Ge", "Ge", "Ge", "Ge", "Ge", "Ge", "Ge", "Ge", "Ge", "Ge", "Ge", "Ge", "Ge", "Ge", "Ge", "Ge", "Ge", "Sn", "Ge", "Si", "Ge", "Ge", "Ge", "Si", "Si", "Si", "Ge", "Si", "Ge", "Si", "Si", "Ge", "Si", "Ge", "Ge", "Ge", "Ge", "Ge", "Si", "Ge", "Sn", "Ge", "Si", "Sn", "Si", "Ge", "Si", "Ge", "Ge", "Sn", "Ge", "Si", "Ge", "Ge", "Ge", "Si", "Si", "Si", "Ge", "Si", "Ge", "Si", "Si", "Ge", "Si", "Ge", "Ge", "Ge", "Ge", "Ge", "Si", "Ge", "Sn", "Ge", "Si", "Sn", "Si", "Ge", "Si"], "positions_A": [[7.99, 0.0, 0.999], [7.99, 1.412, 2.996], [1.998, 2.825, 2.996], [1.998, 4.238, 0.999], [7.99, 0.0, 4.994], [7.99, 1.412, 6.992], [1.998, 2.825, 6.992], [1.998, 4.238, 4.994], [7.99, 0.0, 8.989], [7.99, 1.412, 10.987], [1.998, 2.825, 10.987], [1.998, 4.238, 8.989], [7.99, 0.0, 12.984], [7.99, 1.412, 14.982], [1.998, 2.825, 14.982], [1.998, 4.238, 12.984], [7.99, 5.65, 0.999], [7.99, 7.062, 2.996], [1.998, 8.475, 2.996], [1.998, 9.888, 0.999], [7.99, 5.65, 4.994], [7.99, 7.062, 6.992], [1.998, 8.475, 6.992], [1.998, 9.888, 4.994], [7.99, 5.65, 8.989], [7.99, 7.062, 10.987], [1.998, 8.475, 10.987], [1.998, 9.888, 8.989], [7.99, 5.65, 12.984], [7.99, 7.062, 14.982], [1.998, 8.475, 14.982], [1.998, 9.888, 12.984], [3.995, 0.0, 0.999], [3.995, 1.412, 2.996], [5.993, 2.825, 2.996], [5.993, 4.238, 0.999], [3.995, 0.0, 4.994], [3.995, 1.412, 6.992], [5.993, 2.825, 6.992], [5.993, 4.238, 4.994], [3.995, 0.0, 8.989], [3.995, 1.412, 10.987], [5.993, 2.825, 10.987], [5.993, 4.238, 8.989], [3.995, 0.0, 12.984], [3.995, 1.412, 14.982], [5.993, 2.825, 14.982], [5.993, 4.238, 12.984], [3.995, 5.65, 0.999], [3.995, 7.062, 2.996], [5.993, 8.475, 2.996], [5.993, 9.888, 0.999], [3.995, 5.65, 4.994], [3.995, 7.062, 6.992], [5.993, 8.475, 6.992], [5.993, 9.888, 4.994], [3.995, 5.65, 8.989], [3.995, 7.062, 10.987], [5.993, 8.475, 10.987], [5.993, 9.888, 8.989], [3.995, 5.65, 12.984], [3.995, 7.062, 14.982], [5.993, 8.475, 14.982], [5.993, 9.888, 12.984], [7.95, 11.262, 16.944], [7.909, 1.27, 18.994], [2.005, 2.781, 18.954], [1.954, 4.324, 16.879], [7.982, 11.234, 21.003], [7.989, 1.35, 22.943], [1.95, 2.79, 22.972], [1.857, 4.248, 21.056], [7.984, 5.719, 16.988], [0.014, 7.063, 18.979], [1.852, 8.557, 19.0], [1.962, 9.874, 16.974], [7.948, 5.682, 20.954], [7.985, 7.076, 22.955], [1.992, 8.49, 22.948], [1.953, 9.875, 20.982], [4.035, 11.266, 16.997], [4.095, 1.331, 18.983], [6.003, 2.795, 18.987], [6.04, 4.252, 16.961], [4.006, 11.238, 20.953], [4.004, 1.412, 22.954], [6.049, 2.809, 22.937], [6.126, 4.173, 20.968], [4.006, 5.652, 16.845], [3.976, 7.18, 18.9], [6.134, 8.587, 18.971], [6.022, 9.894, 16.959], [4.033, 5.599, 21.083], [3.983, 7.198, 23.024], [5.983, 8.519, 22.976], [6.034, 9.898, 20.999], [7.95, 11.262, 24.922], [7.909, 1.27, 26.971], [2.005, 2.781, 26.932], [1.954, 4.324, 24.857], [7.982, 11.234, 28.981], [7.989, 1.35, 30.92], [1.95, 2.79, 30.949], [1.857, 4.248, 29.033], [7.984, 5.719, 24.966], [0.014, 7.063, 26.957], [1.852, 8.557, 26.978], [1.962, 9.874, 24.952], [7.948, 5.682, 28.932], [7.985, 7.076, 30.932], [1.992, 8.49, 30.926], [1.953, 9.875, 28.96], [4.035, 11.266, 24.974], [4.095, 1.331, 26.961], [6.003, 2.795, 26.964], [6.04, 4.252, 24.939], [4.006, 11.238, 28.93], [4.004, 1.412, 30.931], [6.049, 2.809, 30.915], [6.126, 4.173, 28.946], [4.006, 5.652, 24.823], [3.976, 7.18, 26.878], [6.134, 8.587, 26.949], [6.022, 9.894, 24.936], [4.033, 5.599, 29.06], [3.983, 7.198, 31.002], [5.983, 8.519, 30.953], [6.034, 9.898, 28.976]]}, "superlattice_after_relaxing": {"cell_A": [[7.99, 0.0, 0.0], [0.0, 11.3, 0.0], [0.0, 0.0, 31.936]], "symbols": ["Ge", "Ge", "Ge", "Ge", "Ge", "Ge", "Ge", "Ge", "Ge", "Ge", "Ge", "Ge", "Ge", "Ge", "Ge", "Ge", "Ge", "Ge", "Ge", "Ge", "Ge", "Ge", "Ge", "Ge", "Ge", "Ge", "Ge", "Ge", "Ge", "Ge", "Ge", "Ge", "Ge", "Ge", "Ge", "Ge", "Ge", "Ge", "Ge", "Ge", "Ge", "Ge", "Ge", "Ge", "Ge", "Ge", "Ge", "Ge", "Ge", "Ge", "Ge", "Ge", "Ge", "Ge", "Ge", "Ge", "Ge", "Ge", "Ge", "Ge", "Ge", "Ge", "Ge", "Ge", "Ge", "Ge", "Sn", "Ge", "Si", "Ge", "Ge", "Ge", "Si", "Si", "Si", "Ge", "Si", "Ge", "Si", "Si", "Ge", "Si", "Ge", "Ge", "Ge", "Ge", "Ge", "Si", "Ge", "Sn", "Ge", "Si", "Sn", "Si", "Ge", "Si", "Ge", "Ge", "Sn", "Ge", "Si", "Ge", "Ge", "Ge", "Si", "Si", "Si", "Ge", "Si", "Ge", "Si", "Si", "Ge", "Si", "Ge", "Ge", "Ge", "Ge", "Ge", "Si", "Ge", "Sn", "Ge", "Si", "Sn", "Si", "Ge", "Si"], "positions_A": [[7.993, -0.021, 1.022], [7.991, 1.437, 2.984], [2.0, 2.848, 3.002], [1.999, 4.247, 1.003], [7.986, 0.017, 4.98], [7.988, 1.418, 6.985], [1.993, 2.831, 6.988], [1.995, 4.247, 5.0], [7.988, 0.007, 8.982], [7.991, 1.415, 10.979], [1.994, 2.831, 10.967], [1.995, 4.247, 8.978], [7.993, 0.0, 12.976], [7.989, 1.423, 14.958], [1.988, 2.832, 14.945], [2.001, 4.241, 12.955], [7.993, 5.666, 0.954], [7.988, 7.069, 2.97], [2.003, 8.477, 2.967], [1.991, 9.865, 0.938], [7.987, 5.66, 4.979], [7.987, 7.072, 6.985], [1.995, 8.488, 6.978], [1.993, 9.899, 4.968], [7.988, 5.663, 8.994], [7.989, 7.071, 11.007], [1.998, 8.486, 10.996], [1.994, 9.894, 8.988], [7.99, 5.657, 13.015], [7.976, 7.058, 15.041], [1.999, 8.466, 15.028], [1.999, 9.885, 13.016], [3.986, 0.009, 0.959], [3.987, 1.421, 2.969], [5.983, 2.847, 2.959], [5.984, 4.26, 0.946], [3.994, 0.013, 4.977], [3.992, 1.419, 6.986], [5.993, 2.831, 6.982], [5.99, 4.241, 4.979], [3.994, 0.007, 8.992], [3.992, 1.416, 10.998], [5.994, 2.829, 10.987], [5.992, 4.244, 8.985], [3.993, 0.015, 13.016], [3.999, 1.415, 15.038], [6.005, 2.836, 14.993], [5.989, 4.245, 12.986], [3.984, 5.702, 1.006], [3.992, 7.056, 3.028], [5.982, 8.476, 2.991], [5.991, 9.902, 1.003], [3.993, 5.653, 5.011], [3.994, 7.075, 6.988], [5.991, 8.488, 6.987], [5.992, 9.898, 4.984], [3.994, 5.659, 8.972], [3.995, 7.074, 10.954], [5.991, 8.487, 10.994], [5.993, 9.895, 8.99], [3.995, 5.66, 12.93], [4.011, 7.067, 14.909], [5.993, 8.492, 15.005], [5.992, 9.899, 12.998], [7.946, 11.281, 16.923], [7.907, 1.246, 19.007], [2.003, 2.76, 18.946], [1.948, 4.314, 16.872], [7.985, 11.217, 21.017], [7.991, 1.344, 22.948], [1.955, 2.785, 22.974], [1.861, 4.241, 21.049], [7.98, 5.704, 17.032], [0.016, 7.055, 19.006], [1.847, 8.553, 19.031], [1.967, 9.896, 17.036], [7.952, 5.675, 20.969], [7.99, 7.068, 22.961], [1.997, 8.478, 22.96], [1.957, 9.862, 21.007], [4.043, 11.259, 17.036], [4.103, 1.325, 19.011], [6.013, 2.778, 19.024], [6.049, 4.23, 17.011], [4.007, 11.225, 20.967], [4.007, 1.405, 22.956], [6.049, 2.804, 22.946], [6.129, 4.172, 20.985], [4.017, 5.599, 16.834], [3.977, 7.187, 18.858], [6.143, 8.584, 18.975], [6.022, 9.882, 16.958], [4.035, 5.604, 21.059], [3.985, 7.184, 23.028], [5.985, 8.506, 22.979], [6.035, 9.886, 21.007], [7.953, 11.255, 24.93], [7.909, 1.268, 26.98], [2.01, 2.778, 26.957], [1.956, 4.313, 24.87], [7.98, 11.229, 28.987], [7.987, 1.332, 30.943], [1.957, 2.778, 30.985], [1.854, 4.246, 29.068], [7.987, 5.707, 24.961], [0.016, 7.052, 26.938], [1.852, 8.544, 26.967], [1.967, 9.865, 24.952], [7.949, 5.677, 28.903], [7.998, 7.082, 30.874], [1.994, 8.496, 30.883], [1.952, 9.873, 28.93], [4.038, 11.26, 24.97], [4.098, 1.326, 26.949], [6.002, 2.792, 26.964], [6.043, 4.246, 24.943], [4.007, 11.221, 28.898], [4.0, 1.409, 30.873], [6.037, 2.798, 30.901], [6.13, 4.168, 28.942], [4.007, 5.645, 24.842], [3.975, 7.161, 26.919], [6.135, 8.571, 26.941], [6.022, 9.885, 24.936], [4.036, 5.591, 29.126], [3.97, 7.198, 31.077], [5.983, 8.505, 30.932], [6.034, 9.886, 28.96]]}, "run_times": ["r²SCAN+rVV10 relaxation of a strained layer in VASP, 2 runs (4 to 32 atoms): 65 to 2,061 s each on 16 vCPUs (AMD EPYC, Intel Xeon).", "r²SCAN and HSE06 levels of a strained layer in VASP, 2 runs (4 to 32 atoms): 246 to 2,447 s each on 16 vCPUs (AMD EPYC, Intel Xeon).", "r²SCAN levels of a strained layer, without and with spin–orbit coupling, in VASP, 2 runs (4 to 32 atoms): 62 to 561 s each on 16 vCPUs (AMD EPYC, Intel Xeon).", "r²SCAN relaxation of the superlattice in VASP (128 atoms): 1,843 s on 60 vCPUs (AMD EPYC)."]}